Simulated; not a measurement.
{"material": "amorphous SiO₂/largely crystalline HfO₂ with an oxide layer of 50% Ba and 50% In, at 3.6×10¹⁴ cations/cm²", "family": "thinner and thicker dipole layers between amorphous silica and largely crystalline hafnia", "design": {"dopant": "Ba", "codopant": "In", "share": 50, "cations": 4}, "added_cations_1e14_per_cm2": {"Ba": 1.81, "In": 1.81}, "method": "Learned potentials made this structure. NEP89 quenched the two films, and PET-MAD relaxed them, and then, with every mass set to 25 u, melted the middle of the stack at 5000 K, held it at 3200 K for 4.5 ps, cooled it to 1400 K in 9 ps and then to 100 K, and relaxed it. r²SCAN at 500 eV (PAW, Γ point, dipole correction) then relaxed it for up to 12 steps, towards 0.12 eV/Å. Atoms tagged 0 stayed where the potentials put them, and those tagged 2 moved as one body. The undoped stacks' and crystalline oxides' values were calculated beforehand in the DFT code, with the same PAW files. A threshold shift is the vacuum step of a blank, which is the same stack with a layer of HfO₂, less this stack's. The blank's layer has as many cations as this one. What HSE06 adds to the blank is taken from a blank with eight. No cell was tested for whether bonds still join the silica to the hafnia.", "check_against_measurements": "At this dose the method failed its check. With La, Al and Y, mean shifts from the blank were 0.165 V off, where predicting no shift gives 0.166, though the three came out in the measured order. From the stack with no layer, which wasn't the check's zero, they were 0.05 V off. The measured values were interpolated or scaled from other doses, and the other elements and quantities are unchecked at this one. No measured shift was compared for Ba. No measured shift was compared for In.", "limits": "There is no silicon channel, gate metal or fixed charge, and the layer was put at the interface by hand. The potentials have no explicit long-range electrostatics. PET-MAD's energies favour large dipoles more than r²SCAN's do, so it probably exaggerates differences between layers. The slab's free faces can set its gap. The melt's height is fixed by an assumed volume for each oxide, which the added thickness mostly repeats.", "note": "This is one small glass. Its step scatters from glass to glass by 0.6 to 1.2 V, depending on the layer, so only the mean of many is a prediction. A state's shares are as the DFT code divides it among the atoms, and another division would give other shares.", "zero_of_the_shifts": "The blank only adds HfO₂ to HfO₂, which should shift nothing, yet its vacuum step lies 0.21 ± 0.05 V from that of the stack with no layer, for an unknown cause. So the zero of these shifts is unsure by about that much, and those from the blank were mostly more negative than the measured ones.", "threshold_shift_of_all_cells_V": {"mean": -0.468, "standard_error": 0.082, "cells": 128, "mean_from_the_stack_with_no_layer": -0.255}, "r2SCAN": {"vacuum_step_hafnia_less_silica_eV": -0.324, "slab_gap_eV": 3.715, "highest_filled_state_shares": {"O": 0.95, "Si": 0.0, "Hf": 0.05, "Ba": 0.0, "In": 0.0}, "lowest_empty_state_shares": {"O": 0.55, "Si": 0.02, "Hf": 0.23, "Ba": 0.02, "In": 0.18}, "threshold_shift_V": -1.378, "largest_force_left_eV_per_angstrom": 1.7, "dopants": {"Ba": {"effective_coordination_number": 6.79, "oxygen_bond_angstrom": 2.744, "share_of_its_oxygens_on_Si": 0.25, "share_of_its_oxygens_on_Hf": 0.88}, "In": {"effective_coordination_number": 5.93, "oxygen_bond_angstrom": 2.212, "share_of_its_oxygens_on_Si": 0.08, "share_of_its_oxygens_on_Hf": 1.0}}, "Si_O_Si_bridges": 45, "oxygens_on_one_Si": 6, "O_O_bonds": 0}, "structure_from_the_learned_potentials": {"cell_angstrom": [10.5, 10.5, 28.0], "elements": "O Si Si O O Si Si O O Si O O Si O O O O O Si O O O O O O O O O Si O O Si O O O Si Si O O O Si O O O Si O O Si O O Si Si Si O Si O O O O Si O O Si Si Si O Si Si O O O O O O Hf O Hf Hf O O O O Hf Hf O Hf O O O O O O Hf Hf O O Hf Hf O O Hf O O Hf Hf O O O O Hf Hf O O Hf O O Hf O O O O O Hf O O Hf O Hf O Hf O O O O Hf O O O Hf O O O O Hf Ba In O Ba O O O O In", "tags": "011101000001011010001111010101010000000011110111101000111001010111011001112211222121221112221211221122122221111211211122121212111222221211221121111111111", "positions_angstrom": [[0.079, 10.281, 7.734], [8.412, 1.87, 13.053], [7.113, 5.767, 10.914], [0.619, 3.405, 9.858], [1.404, 2.57, 7.53], [6.981, 3.359, 9.193], [5.028, 10.358, 7.098], [2.867, 2.865, 5.42], [10.083, 4.404, 7.754], [9.795, 4.608, 6.142], [2.537, 8.238, 8.502], [7.765, 4.947, 12.131], [1.362, 2.436, 5.909], [9.13, 8.948, 11.88], [4.814, 0.466, 11.093], [9.0, 10.304, 5.575], [8.037, 7.007, 10.498], [5.268, 10.115, 8.678], [1.043, 3.939, 8.33], [8.203, 4.44, 5.791], [8.728, 9.163, 9.264], [4.851, 2.434, 12.89], [9.533, 2.487, 11.987], [0.752, 8.874, 10.342], [4.459, 1.349, 6.795], [0.831, 9.882, 12.962], [0.972, 0.906, 5.518], [4.425, 8.315, 10.338], [0.024, 10.211, 6.097], [1.584, 4.808, 12.307], [4.045, 9.175, 6.565], [5.663, 1.756, 11.617], [6.815, 3.069, 7.574], [0.403, 8.743, 5.575], [2.076, 5.134, 7.935], [9.358, 0.05, 8.786], [3.682, 5.298, 8.157], [0.218, 3.483, 5.382], [10.279, 6.094, 5.692], [7.656, 1.917, 5.456], [4.338, 6.783, 10.794], [0.674, 7.322, 12.462], [7.201, 5.636, 14.676], [5.942, 2.615, 10.229], [0.621, 7.326, 6.316], [4.002, 5.614, 9.716], [7.138, 1.344, 12.193], [5.282, 9.688, 10.229], [6.716, 9.288, 10.851], [2.228, 7.192, 6.105], [0.254, 8.815, 11.928], [4.264, 2.882, 6.266], [7.805, 0.562, 6.32], [8.265, 0.832, 7.865], [9.814, 2.525, 10.375], [6.8, 4.943, 9.561], [5.703, 6.324, 11.546], [6.435, 10.212, 6.316], [4.238, 3.925, 7.524], [1.637, 6.284, 11.688], [4.31, 6.599, 7.404], [1.295, 6.409, 10.104], [3.308, 7.849, 7.114], [8.148, 4.739, 13.715], [1.14, 7.772, 9.191], [9.937, 0.957, 9.976], [7.058, 3.302, 6.003], [8.143, 8.605, 10.653], [3.204, 6.712, 11.945], [5.545, 3.432, 5.387], [0.199, 7.421, 7.9], [8.491, 3.056, 9.643], [9.34, 5.626, 16.765], [9.885, 0.298, 18.977], [4.249, 3.792, 21.092], [0.367, 3.794, 22.567], [5.835, 8.925, 18.509], [4.943, 8.909, 15.144], [5.665, 5.546, 20.61], [3.135, 5.541, 20.804], [2.809, 0.29, 22.615], [5.073, 0.387, 18.778], [6.913, 2.041, 22.193], [0.877, 4.191, 14.022], [8.386, 5.542, 20.805], [6.914, 9.04, 22.193], [5.917, 0.685, 15.806], [4.559, 10.188, 13.746], [2.406, 4.337, 15.222], [8.058, 7.29, 22.616], [5.618, 3.794, 22.565], [5.662, 2.044, 20.607], [0.669, 0.491, 14.619], [1.664, 9.039, 22.194], [8.936, 0.711, 14.083], [9.569, 3.766, 18.937], [1.664, 5.54, 22.195], [4.25, 7.292, 21.094], [7.573, 9.548, 17.844], [1.751, 5.616, 17.746], [1.664, 2.041, 22.193], [0.368, 0.294, 22.566], [1.424, 8.602, 17.591], [9.501, 3.792, 21.093], [9.5, 7.293, 21.093], [0.367, 7.296, 22.569], [0.413, 2.045, 20.609], [6.544, 3.77, 18.025], [8.011, 1.708, 17.137], [7.953, 6.905, 16.151], [5.512, 5.371, 18.457], [3.136, 9.04, 20.805], [4.319, 2.496, 16.529], [10.386, 5.523, 18.4], [8.059, 0.29, 22.615], [3.668, 7.442, 15.066], [6.014, 1.911, 17.66], [1.216, 2.721, 17.485], [2.808, 7.288, 22.617], [3.135, 2.043, 20.804], [9.612, 7.313, 18.933], [8.386, 9.042, 20.805], [4.358, 1.393, 14.64], [2.81, 3.791, 22.618], [4.303, 5.472, 16.85], [9.499, 0.292, 21.092], [2.568, 0.692, 15.246], [9.837, 1.991, 17.968], [4.406, 9.063, 17.066], [4.249, 0.292, 21.092], [5.617, 0.296, 22.565], [0.415, 5.546, 20.61], [8.386, 2.043, 20.803], [5.617, 7.295, 22.568], [2.871, 3.931, 17.222], [0.414, 9.045, 20.609], [6.846, 8.45, 15.14], [6.701, 6.933, 17.699], [6.914, 5.54, 22.194], [5.664, 9.045, 20.61], [4.021, 3.908, 18.938], [4.435, 7.28, 18.981], [8.06, 3.79, 22.617], [10.038, 9.024, 17.931], [4.57, 5.297, 14.084], [3.036, 7.272, 17.174], [9.666, 5.144, 14.02], [2.531, 0.41, 17.978], [0.651, 2.313, 14.051], [9.278, 8.448, 16.147], [10.336, 0.379, 16.482], [7.916, 3.143, 13.959], [7.973, 10.336, 15.848]]}, "structure_after_r2SCAN": {"cell_angstrom": [10.5, 10.5, 28.0], "elements": "O Si Si O O Si Si O O Si O O Si O O O O O Si O O O O O O O O O Si O O Si O O O Si Si O O O Si O O O Si O O Si O O Si Si Si O Si O O O O Si O O Si Si Si O Si Si O O O O O O Hf O Hf Hf O O O O Hf Hf O Hf O O O O O O Hf Hf O O Hf Hf O O Hf O O Hf Hf O O O O Hf Hf O O Hf O O Hf O O O O O Hf O O Hf O Hf O Hf O O O O Hf O O O Hf O O O O Hf Ba In O Ba O O O O In", "tags": "011101000001011010001111010101010000000011110111101000111001010111011001112211222121221112221211221122122221111211211122121212111222221211221121111111111", "positions_angstrom": [[0.079, 10.281, 7.734], [8.53, 1.919, 12.937], [7.112, 5.813, 10.771], [0.678, 3.428, 9.85], [1.404, 2.57, 7.53], [7.042, 3.428, 9.148], [5.028, 10.358, 7.098], [2.867, 2.865, 5.42], [10.083, 4.404, 7.754], [9.795, 4.608, 6.142], [2.537, 8.238, 8.502], [7.689, 4.85, 11.885], [1.362, 2.436, 5.909], [9.17, 9.065, 11.831], [4.89, 0.521, 11.019], [9.0, 10.304, 5.575], [8.109, 7.026, 10.516], [5.268, 10.115, 8.678], [1.043, 3.939, 8.33], [8.203, 4.44, 5.791], [8.691, 9.175, 9.243], [5.044, 2.419, 12.779], [9.698, 2.541, 11.95], [0.728, 8.983, 10.217], [4.459, 1.349, 6.795], [0.95, 10.322, 12.581], [0.972, 0.906, 5.518], [4.342, 8.372, 10.355], [0.024, 10.211, 6.097], [1.356, 5.077, 12.577], [4.045, 9.175, 6.565], [5.814, 1.772, 11.491], [6.815, 3.069, 7.574], [0.403, 8.743, 5.575], [2.076, 5.134, 7.935], [9.358, 0.05, 8.786], [3.682, 5.298, 8.157], [0.218, 3.483, 5.382], [10.279, 6.094, 5.692], [7.656, 1.917, 5.456], [4.311, 6.818, 10.757], [0.807, 7.67, 12.51], [7.03, 5.634, 14.425], [5.988, 2.694, 10.153], [0.621, 7.326, 6.316], [3.992, 5.619, 9.706], [7.306, 1.353, 12.006], [5.281, 9.683, 10.222], [6.69, 9.209, 10.851], [2.228, 7.192, 6.105], [0.31, 9.066, 11.814], [4.264, 2.882, 6.266], [7.805, 0.562, 6.32], [8.265, 0.832, 7.865], [9.865, 2.564, 10.34], [6.83, 5.034, 9.386], [5.733, 6.403, 11.42], [6.435, 10.212, 6.316], [4.238, 3.925, 7.524], [1.586, 6.443, 11.802], [4.31, 6.599, 7.404], [1.242, 6.49, 10.193], [3.308, 7.849, 7.114], [7.991, 4.761, 13.474], [1.132, 7.792, 9.189], [9.932, 0.991, 9.943], [7.058, 3.302, 6.003], [8.164, 8.629, 10.661], [3.218, 6.671, 11.922], [5.545, 3.432, 5.387], [0.199, 7.421, 7.9], [8.542, 3.132, 9.626], [10.193, 5.486, 16.182], [10.514, 0.101, 18.586], [4.924, 3.635, 20.67], [1.042, 3.638, 22.144], [6.382, 8.844, 18.087], [5.456, 8.531, 14.688], [6.34, 5.39, 20.187], [3.81, 5.385, 20.382], [3.484, 0.134, 22.192], [5.543, 0.213, 18.416], [7.588, 1.884, 21.77], [0.716, 4.614, 14.432], [9.061, 5.386, 20.382], [7.589, 8.884, 21.77], [6.427, 0.768, 15.598], [4.992, 10.009, 13.575], [2.525, 4.507, 15.238], [8.733, 7.134, 22.194], [6.293, 3.638, 22.142], [6.337, 1.888, 20.185], [0.906, 0.787, 14.339], [2.339, 8.883, 21.772], [9.135, 0.768, 13.892], [10.096, 3.675, 18.544], [2.338, 5.384, 21.773], [4.925, 7.136, 20.671], [8.192, 9.336, 17.511], [2.379, 5.524, 17.711], [2.338, 1.884, 21.77], [1.043, 0.138, 22.144], [1.942, 8.457, 17.141], [10.176, 3.635, 20.67], [10.175, 7.137, 20.67], [1.042, 7.14, 22.146], [1.088, 1.889, 20.187], [7.186, 3.803, 17.33], [8.442, 1.543, 17.085], [8.524, 6.767, 15.541], [6.147, 5.298, 17.989], [3.811, 8.884, 20.382], [4.677, 2.426, 16.176], [10.984, 5.387, 18.051], [8.734, 0.134, 22.193], [4.019, 7.236, 14.688], [6.443, 1.977, 17.398], [1.752, 2.571, 17.275], [3.483, 7.132, 22.195], [3.81, 1.887, 20.381], [10.19, 7.146, 18.504], [9.06, 8.886, 20.382], [4.766, 1.241, 14.443], [3.484, 3.634, 22.196], [4.762, 5.351, 16.536], [10.174, 0.136, 20.669], [2.836, 0.862, 14.803], [10.325, 1.843, 17.704], [5.0, 8.922, 16.559], [4.924, 0.136, 20.669], [6.292, 0.14, 22.143], [1.09, 5.39, 20.188], [9.061, 1.886, 20.38], [6.292, 7.138, 22.146], [3.342, 3.804, 16.993], [1.089, 8.888, 20.186], [7.437, 8.367, 14.737], [7.37, 6.748, 17.16], [7.589, 5.384, 21.772], [6.339, 8.888, 20.187], [4.833, 3.614, 18.52], [5.096, 7.191, 18.547], [8.734, 3.634, 22.195], [10.521, 8.862, 17.48], [4.509, 4.974, 13.745], [3.528, 7.122, 16.798], [9.396, 5.42, 13.827], [3.004, 0.236, 17.64], [0.418, 2.757, 14.472], [9.813, 8.273, 15.708], [10.703, 0.3, 16.136], [7.923, 3.182, 13.789], [8.357, 10.264, 15.596]]}, "run_times": ["melt and quench of 2 cells with the learned potential PET-MAD, 64 runs (153 atoms): 2,117 to 4,718 s each on 4 vCPUs (AMD EPYC, Intel Xeon).", "r²SCAN relaxation, 128 runs (153 atoms): 93 to 873 s each on 16 vCPUs (AMD EPYC, Intel Xeon).", "HSE06 single point, 4 runs (153 atoms): 339 to 853 s each on 16 vCPUs (AMD EPYC, Intel Xeon)."]}